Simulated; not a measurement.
{"formula": "Ru2Si3", "space_group": "Pbcn", "property": "surface energy and band edges", "of": {"face": "(1 0 0)", "terminations": ["Si, with Si at 0.51 Å and Ru at 1.25 Å beneath it as cut", "Si, with 2 Ru at 0.82 Å beneath it as cut"]}, "method": {"name": "r²SCAN on a slab, with HSE06 for the band edges that are marked so", "program": "dft", "known_error": "In our tests on ten faces, ionisation energies were on average 0.4 eV off in HSE06 and 0.8 in r²SCAN, and up to 1.1 and 1.7 too low (MgO), and seven faces' affinities 0.3 and 0.4 eV off on average, and up to 0.9 and 1.2; the surface energy is untested."}, "notes": ["The band edges given are the crystal's own.", "Broken Si–Si bonds may be left dangling, and a face that rebonds can have a far lower energy and other band edges.", "The surface stress is rough: in our test on one face of a metal, it went from 0.8 to 1.9 N/m with the mesh and the thickness.", "The cut breaks 24.2 Ru–Si (2.32 to 2.73 Å), 8.1 Ru–Ru (2.99 to 3.03 Å) and 4.0 Si–Si (2.62 Å) bonds per nm², for the two new faces together.", "The slab's two sides differ, so its energy and stress are their means, and any pair of numbers is in the order of the terminations.", "The slab is bare and stoichiometric. A learned potential (PET-OMat) chose its cut and starting positions, from which r²SCAN relaxed it, with its middle held. A reconstruction may have been missed.", "The remaining notes are on the crystal's structure and ground state.", "In an intermetallic compound, boride, carbide or silicide of a transition metal, the gap in r²SCAN can be too wide as well as too narrow."], "caution": "Some of these results are doubtful; see the notes after them.", "values": {"mean_surface_energy_J_per_m2": 2.4, "ionisation_energy_eV": [5.07, 5.0], "electron_affinity_eV": [4.41, 4.34], "ionisation_energy_hse06_eV": [5.2, 5.09], "electron_affinity_hse06_eV": [4.11, 4.0], "work_function_eV": [4.89, 4.81], "mean_tensile_surface_stress_averaged_over_directions_N_per_m": 2.4, "outer_atoms_move_out_from_slab_middle_A": [{"Si": -0.25}, {"Si": -0.28}]}, "structure": {"cell": {"a": 11.084, "b": 8.946, "c": 5.536}, "sites": [["Ru", "4c", 0, 0.0399, 0.25], ["Ru", "4c", 0, 0.5761, 0.25], ["Ru", "8d", 0.2456, 0.1877, 0.2372], ["Si", "8d", 0.0739, 0.2062, 0.9428], ["Si", "8d", 0.1328, 0.3972, 0.3964], ["Si", "8d", 0.1792, 0.0631, 0.5869]], "relaxed_in": "r²SCAN", "starting_structure": "a calculated one from the Materials Project", "slab": {"atoms": 80, "thickness_A": 22.2, "surface_cell": {"a": 5.54, "b": 8.95, "gamma": 90.0}}}, "ground_state": {"method": "r²SCAN", "program": "dft", "energy_above_hull_meV_per_atom": 0, "magnetic_order": "none"}, "notes_on_the_results": {"notes": ["The slab has no gap, because its faces have states of their own or charge passes between them. Moments or a larger reconstruction could open a gap and lower the energy.", "The band edges in HSE06 rest on its gap for the crystal, of 1.09 eV. In our tests on eight semiconductors of Ru or Ir, HSE06's gaps were 0.3 eV wider than measured on average, and r²SCAN's were the nearer in six.", "HSE06 was run on a mesh that is coarse for a slab with no gap, so its band edges are less sure.", "Another cut of this face gives 2.3 J/m², as the mean of its two sides.", "The remaining notes are on the crystal's structure and ground state.", "Learned potentials relaxed some other structures of this formula and put them higher, and DFT didn't calculate them, so one may still be lower."]}, "run_times": {"this_property": ["The learned potential PET-OMat, first guess at the structure, which DFT may not use (40 atoms): 17 s on 4 vCPUs (AMD EPYC).", "The learned potential PET-OMat, screening and relaxations of candidate slabs, 3 runs (at most 128 atoms): from 74 s (1 face) to 8.9 min (12 faces) on 16 vCPUs, summing to 12 min.", "r²SCAN single point, 25 runs: from 17 s (40 atoms, 12 k-points, cell with vacuum) to 12 min (160 atoms, 35 k-points, cell with vacuum) on 16 vCPUs, summing to 72 min.", "r²SCAN relaxation in a fixed cell, 12 runs (cell with vacuum): from 38 s (40 atoms, 12 k-points, 8 steps) to 18 min (160 atoms, 20 k-points, 9 steps) on 16 vCPUs (AMD EPYC), summing to 44 min.", "HSE06 single point with band energies (40 atoms, 45 k-points, bands at 1 k-point): 69 s on 32 vCPUs (AMD EPYC).", "r²SCAN single point with band energies, 2 runs: 23 s (40 atoms, 45 k-points, bands at 1 k-point) and 4.0 min (120 atoms, 50 k-points, bands at 22 k-points, cell with vacuum) on 16 vCPUs.", "r²SCAN single point with band energies (40 atoms, 32 k-points, bands at 1 k-point): 36 s on 4 vCPUs (AMD EPYC).", "HSE06 single point, 3 runs (80 atoms, cell with vacuum): from 34 min to 53 min (both of those: 8 k-points) on 32 vCPUs (AMD EPYC), summing to 2.2 h.", "HSE06 single point (40 atoms, 12 k-points, cell with vacuum): 14 min on 16 vCPUs (AMD EPYC).", "Together these used 109 vCPU-hours.", "These runs were for 4 cuts of its faces together."]}}